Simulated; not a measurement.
{"formula": "Tl4LaY3Te8", "space_group": "R-3m", "property": "electric field gradients and quadrupole couplings", "method": {"name": "r²SCAN+rVV10", "program": "dft", "known_error": "In our tests on 74 crystals, 83 quadrupole couplings of various elements lay typically 10% from the measured ones, and within 25% four times in five, though small ones can be far off."}, "notes": ["The gradients are for atoms at rest. Vzz is the tensor's principal value of largest size. A coupling is the size of eQVzz/h, for the isotope's tabulated quadrupole moment Q (Stone, IAEA, INDC(NDS)-0833, 2021). A site's number counts its element's sites in the structure's order.", "Spin–orbit coupling is left out, which can move the gradients at and beside Tl and Te. In our tests it moved some heavy elements' by next to nothing, and Bi's in Bi₂Se₃ by over half.", "We haven't compared a gradient at Tl1 and Tl2 with measurement, so the known error doesn't cover it.", "The remaining notes are on the crystal's structure and ground state.", "Without spin–orbit coupling, a narrow gap in r²SCAN+rVV10 of a compound of Sb, Te, Hg or Tl can be too wide as well as too narrow.", "With spin–orbit coupling a gap in r²SCAN+rVV10 is usually too narrow, so it needn't be nearer the real one than the gap without."], "structure": {"cell": {"a": 8.939, "c": 24.228}, "sites": [["Tl", "3a", 0, 0, 0], ["Tl", "9e", 0.5, 0, 0], ["La", "3b", 0, 0, 0.5], ["Y", "9d", 0.5, 0, 0.5], ["Te", "6c", 0, 0, 0.2382], ["Te", "18h", 0.1616, 0.8384, 0.0936]], "relaxed_in": "r²SCAN+rVV10", "starting_structure": "a calculated one from the Alexandria database"}, "values": {"sites": {"Tl1": {"Vzz_1e21_V_per_m2": -3.51, "asymmetry": 0.0}, "Tl2": {"Vzz_1e21_V_per_m2": -2.78, "asymmetry": 0.01}, "La": {"Vzz_1e21_V_per_m2": 0.82, "asymmetry": 0.0, "Vzz_axis": "along c", "isotope": "139La", "quadrupole_coupling_size_MHz": 4.09, "highest_NQR_line_MHz": 0.877}, "Y": {"Vzz_1e21_V_per_m2": -0.65, "asymmetry": 0.17}, "Te1": {"Vzz_1e21_V_per_m2": 2.19, "asymmetry": 0.0}, "Te2": {"Vzz_1e21_V_per_m2": -5.04, "asymmetry": 0.7}}}, "ground_state": {"method": "r²SCAN+rVV10", "program": "dft", "energy_above_hull_meV_per_atom": 5, "magnetic_order": "none"}, "run_times": {"this_property": ["r²SCAN+rVV10 single point with electric field gradients (16 atoms, 108 k-points): 16 s on 16 vCPUs (Intel Xeon)."]}}